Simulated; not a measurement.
{"formula": "La3ZnO", "space_group": "Cmcm", "property": "orbital make-up of the electronic states", "method": {"name": "r²SCAN+rVV10, with Löwdin's projections of the states", "program": "our DFT code", "known_error": "In our tests on 61 crystals, our DFT code and VASP agreed within 0.05 eV on a centre and 1 point on a share nine times in ten, but another choice of orbitals often changes a share by 10 to 60% of itself, and typically moves a centre by 0.1 eV, or by 0.3 for an early metal's d and 0.7 for a metal's p."}, "notes": ["Our DFT code projects the states on free atoms' orbitals, made orthogonal by Löwdin's method, and our own script averages over energy, so counts and shares are approximate.", "A shell's centre is the mean energy of the middle 80% of its filled states, over all its element's atoms, and its marks are the means around their 10% and 90% points. Its count includes its share of the bonds, so a formally empty shell has one too.", "What a shell has below the lowest energy that is counted, as in the 2s bands of N, O and F, is left out, so its count can be short.", "In our tests against measurement (in arXiv:1505.05245 and arXiv:2007.11150), r²SCAN put the d states of Zn and Cd 1.6 to 3.2 eV too high.", "Energies are from the Fermi level, and states are counted down to −12 eV, or −17 for Zn 3d. A shell may have gaps between its marks, so its centre is a mean and needn't be a level. Weight in a distant band can pull a mark far out, and the centre too.", "Densities of states are of both spins, and are converged to about 5%, except beside narrow peaks and in dips. Those at the Fermi level are averaged over about 0.1 eV, so beside a steep edge they take in its tail.", "The rest of the states lies in shells that aren't named, such as most elements' outer s, or in no orbital, as between the atoms. Most metals' empty p shells aren't projected on, so their neighbours' counts and shares take in part of that weight.", "The d shell of La is wide enough to take in part of the neighbours' states, so its weight in the filled states and at the Fermi level can be too high.", "The f shell of La is empty in the free atom, so its count is mixed in from other states, and its weight in the filled states and at the Fermi level depends much on the projection."], "values": {"filled_shells": {"La 5d": {"electrons_per_atom": 2.2, "centre_eV": -1.48, "lower_mark_eV": -5.0, "upper_mark_eV": -0.2}, "La 4f": {"electrons_per_atom": 0.1, "centre_eV": -1.79, "lower_mark_eV": -5.2, "upper_mark_eV": -0.2}, "Zn 3d": {"electrons_per_atom": 9.9, "centre_eV": -7.08, "lower_mark_eV": -7.1, "upper_mark_eV": -7.0}, "O 2p": {"electrons_per_atom": 4.7, "centre_eV": -4.98, "lower_mark_eV": -5.4, "upper_mark_eV": -4.3}}, "states_at_the_fermi_level_per_eV_per_atom": 0.66, "mean_states_per_eV_per_atom_in_ranges_from_the_fermi_level": {"−1.5 to 0 eV": 0.85, "−0.3 to 0 eV": 0.82, "0 to 0.3 eV": 0.72, "0 to 1.5 eV": 0.95}, "shares_at_the_fermi_level_percent": {"La 5d": 75, "La 4f": 8, "O 2p": 1, "the rest": 15}, "states_at_the_fermi_level_per_eV_per_atom_of_its_element": {"La 5d": 0.83, "La 4f": 0.092, "Zn 3d": 0.012, "O 2p": 0.038}}, "structure": {"cell": {"a": 3.852, "b": 12.726, "c": 10.093}, "sites": [["La", "4c", 0, 0.0537, 0.25], ["La", "8f", 0, 0.3721, 0.0505], ["Zn", "4c", 0, 0.7503, 0.25], ["O", "4a", 0, 0, 0]], "relaxed_in": "r²SCAN+rVV10", "starting_structure": "a calculated one from the Alexandria database"}, "ground_state": {"method": "r²SCAN+rVV10", "program": "our DFT code", "energy_above_hull_meV_per_atom": 37, "magnetic_order": "none"}, "notes_on_the_results": {"notes": ["Within 1.5 eV of the Fermi level the density of states, per eV and atom and averaged over about 0.1 eV, is highest (1.27) at the upper end of that range. Within 1.5 eV of the Fermi level it is lowest (0.52) at the lower end of that range.", "The remaining notes are on the crystal's structure and ground state.", "Another structure of this formula, one from Alexandria in space group Imma, lies 23 meV per atom below the crystal."]}, "run_times": {"this_property": ["Our DFT code, r²SCAN+rVV10 single point with density of states (10 atoms, 400 k-points, 2,268-point k-mesh for the density of states): 47 s on 16 vCPUs (AMD EPYC)."]}}